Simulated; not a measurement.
{"formula": "Hf2Ru6C", "space_group": "Fm-3m", "property": "band gap", "method": {"name": "HSE06, without phonons or spin–orbit coupling", "program": "dft", "known_error": "In our tests HSE06 closed several narrow gaps, of up to 0.3 eV, and an optical one of 0.75 eV. A zero can also be false where the real crystal has a lower symmetry."}, "values": {"band_gap_eV": 0.0}, "structure": {"cell": {"a": 7.965}, "sites": [["Hf", "8c", 0.25, 0.25, 0.25], ["Ru", "24e", 0.257, 0, 0], ["C", "4a", 0, 0, 0]], "relaxed_in": "r²SCAN", "starting_structure": "a calculated one, made by putting other elements into a structure from the Materials Project or the Crystallography Open Database and relaxing it with the learned potential PET-OMat"}, "ground_state": {"method": "r²SCAN", "program": "dft", "energy_above_hull_meV_per_atom": 66, "band_gap_eV": 0.0, "band_gap_with_spin_orbit_eV": 0.0, "magnetic_order": "none"}, "run_times": {"this_property": ["HSE06 single point with band energies (9 atoms, 5×5×5 k-mesh, bands at 7 k-points): 23 s on 16 vCPUs (AMD EPYC)."]}}